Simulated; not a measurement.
{"formula": "ScSbS3", "space_group": "P2_1/m", "property": "effective masses", "method": {"name": "r²SCAN+rVV10 without spin–orbit coupling or phonons, as the bare bands' conductivity masses, averaged over each edge's carriers at 300 K", "program": "The DFT code and BoltzTraP2 26.3.1", "known_error": "In our tests against HSE06 with spin–orbit coupling, r²SCAN's mean masses were 8% off for the electrons of 12 semiconductors and 13% off for the holes of nine, which were mostly too light."}, "notes": ["The layers lie in the ab plane.", "A carrier's mass is the harmonic mean over directions.", "The distance to the next band is the least at one k-point, among the states within 0.1 eV of the edge.", "Spin–orbit coupling on its heavy atoms can change the masses markedly.", "Coordinates of k are in the reciprocal axes of the conventional cell.", "The remaining notes are on the crystal's structure and ground state.", "Without spin–orbit coupling, a narrow gap in r²SCAN+rVV10 of a compound of Sb, Te, Hg or Tl can be too wide as well as too narrow."], "structure": {"cell": {"a": 6.814, "b": 3.745, "c": 9.111, "beta": 90.57}, "sites": [["Sc", "2e", 0.0678, 0.25, 0.1784], ["Sb", "2e", 0.4196, 0.25, 0.8014], ["S", "2e", 0.0946, 0.25, 0.6704], ["S", "2e", 0.4029, 0.25, 0.336], ["S", "2e", 0.7872, 0.25, 0.9872]], "relaxed_in": "r²SCAN+rVV10", "starting_structure": "a calculated one from the Alexandria database"}, "values": {"electron_mass_mₑ": 0.81, "electron_masses_by_direction_mₑ": {"along b": 0.37, "at 7° from a": 1.4, "at 7° from the normal to the ab plane": 3.4}, "electron_mass_within_layers_mₑ": 0.59, "electron_density_of_states_mass_mₑ": 1.1, "effective_density_of_conduction_states_at_300_K_per_cm3": 2.9e+19, "conduction_bottom_at": "Γ", "distance_to_the_next_conduction_band_eV": 0.3, "hole_mass_mₑ": 0.61, "hole_masses_by_direction_mₑ": {"at 13° from a": 0.35, "at 13° from the normal to the ab plane": 0.81, "along b": 1.2}, "hole_mass_within_layers_mₑ": 0.55, "hole_density_of_states_mass_mₑ": 0.73, "effective_density_of_valence_states_at_300_K_per_cm3": 1.6e+19, "valence_top_at": "zone-boundary point k = (0.5, 0, 0)", "distance_to_the_next_valence_band_eV": 0.75}, "ground_state": {"method": "r²SCAN+rVV10", "program": "dft", "energy_above_hull_meV_per_atom": 48, "magnetic_order": "none"}, "run_times": {"this_property": ["r²SCAN+rVV10 single point with band energies, 6 runs (10 atoms, 108 k-points): from 6 s (bands at 70 k-points) to 13 s (bands at 320 k-points) on 16 vCPUs (AMD EPYC), summing to 63 s.", "BoltzTraP2, band interpolation and Boltzmann transport (10 atoms, 3 bands, 603 irreducible k-points): 30 s on 4 vCPUs (AMD EPYC).", "Together these used 19 vCPU-minutes."]}}